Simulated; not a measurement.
{"formula": "Ni3AlO6", "space_group": "P-3m1", "property": "magnetic moments under pressure", "method": {"name": "r²SCAN+U (U = 2.4 eV on Ni), from cells of slightly less and more volume with the shape and atoms relaxed, at 0 K", "program": "dft", "known_error": "In our tests of r²SCAN on three strongly magnetic metals, the net moment's fall with pressure was within 12% of the measured one in two of them, but three times too small in YFe₂, and in 29 crystals whose d ln m/d ln V was 1 or more, another meta-GGA found no magnetic order in half, and typically differed by a factor of two in the rest."}, "notes": ["The remaining notes are on the crystal's structure and ground state.", "r²SCAN+U can choose the wrong magnetic order, or give one to a crystal that really has none."], "caution": "Some of these results are doubtful; see the notes after them.", "structure": {"cell": {"a": 5.686, "c": 14.121}, "sites": [["Ni", "1a", 0, 0, 0], ["Ni", "2d", "1/3", "2/3", 0.3283], ["Ni", "3f", 0.5, 0, 0.5], ["Ni", "6i", 0.1695, 0.8305, 0.1654], ["Al", "2c", 0, 0, 0.3698], ["Al", "2d", "1/3", "2/3", 0.9474], ["O", "2c", 0, 0, 0.247], ["O", "2d", "1/3", "2/3", 0.0719], ["O", "2d", "1/3", "2/3", 0.5599], ["O", "6i", 0.1599, 0.8401, 0.9076], ["O", "6i", 0.173, 0.827, 0.4132], ["O", "6i", 0.4786, 0.5214, 0.2394]], "relaxed_in": "r²SCAN+U (U = 2.4 eV on Ni)", "starting_structure": "a calculated one from the Materials Project"}, "values": {"log_moment_slope_with_log_volume": 1.06, "hydrostatic_bulk_modulus_GPa": 163}, "ground_state": {"method": "r²SCAN+U", "program": "dft", "energy_above_hull_meV_per_atom": 82, "magnetic_order": "ferromagnetic"}, "notes_on_the_results": {"notes": ["With 2% less and more volume (steps of 0.02 in ln V), and the shape and atoms relaxed, in the same magnetic order, the pressure changes by +3.40 and −3.11 GPa, which is a bulk modulus of 163 GPa. Each 1% of volume changes a by 0.33% and c by 0.34%.", "The integral of the spin density's size, which is 0.44 μB per atom, changes by −2.06% when squeezed and by +2.17% when stretched, so d ln m/d ln V is 1.06. The net moment doesn't change.", "Its elastic constants didn't settle whether the structure is mechanically stable, and these results are for it with its symmetry kept.", "The remaining notes are on the crystal's structure and ground state.", "The Ni ions lie on a symmetry axis and, by a rough count from the net moment, may have their d level partly filled, and no run started from a Jahn–Teller distortion that alternates from ion to ion. So r²SCAN+U could have missed a gap that needs such a distortion, or an order of the orbitals or charges.", "The crystal comes out as a metal with its U, which suits insulators: a U favours moments, and an order of charges or orbitals that would open a gap can be missed."]}, "run_times": {"this_property": ["r²SCAN+U relaxation in a fixed cell, 5 runs (40 atoms, 243 k-points, spin-polarised): from 50 s (2 steps) to 4.7 min (6 steps) on 16 vCPUs, summing to 10 min."]}}